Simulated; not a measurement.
{"material": "AlN with In on 8.33% of the cation sites, as a (0001) film at 0% biaxial strain", "series": ["AlN with 4 X on cation sites, in a cell of 48 formula units, as a film at 0% strain: the element X changes", "AlN with n In on cation sites, in a cell of 48 formula units, as a film at 0% strain: the number n changes", "AlN with 4 In on cation sites, in a cell of 48 formula units, as a film: the strain changes"], "method": "Plane-wave PAW DFT in our DFT code, with static nuclei, in a neutral periodic cell of 48 formula units, Al44In4N48. Structures were searched with the learned potential PET-MAD, which also proposed the steps, and relaxed on r²SCAN+rVV10's forces at the k-point (¼, ¼, ¼). Values in r²SCAN, PBEsol and LDA are each relaxed again in that functional, on its own lattice, and HSE06's are single points on the r²SCAN+rVV10 structures. Energies, gaps and charges are taken on four k-points that include Γ, after a search for lower electronic states, which also tries spin in the main method, and in the others if the gap is narrow. A gap is between the last filled and the first empty level there, a defect's included. The smooth cutoff is centred at 570 eV, or 510 eV in HSE06. The film is a bulk cell with no surfaces, whose plane is held at this strain from the same composition's stress-free wurtzite phase (positive is tensile). Its height is free. The cations are in one fixed quasi-random arrangement. Coordinations are Hoppe's effective ones, with their weighted bond lengths. The dopants' and vacancies' sites aren't searched again in the reversed state, so it can differ in energy. Uniform reversal is a climbing elastic band on which the columns of atoms along c are held in step. The atoms are otherwise free. A barrier is its top over the starting state. That top wasn't tested for a second unstable direction, so a lower way may lie beside it. The polarisation is half the charge that a reversal moves along c, by Berry phases. Those phases, and the images' and the reversed state's energies, are at (¼, ¼, ¼). The steepest slope is the field along c at which the band's own path would run downhill throughout. Nothing is relaxed in a field, so it only estimates the intrinsic coercive field. Real films switch by nuclei and moving walls, at lower fields. The free path holds no atoms, and its barrier depends on the cell's size. It was searched with PET-MAD, on which its way between the saddles rests. The other methods have only the saddle that is highest in the main one.", "known_errors": ["The checks against measurements give mean differences, for r²SCAN+rVV10 unless another method is named. Our marks were set beforehand. A value's is in brackets, and changes between compositions or stresses have to be within 50% of their size, with 80% going the right way.", "The polarisation, against the remanent one of AlScN, AlBN, AlYN, AlGdN, GaScN and ZnMgO films: 7% off on 15 values (mark 10%); the changes are 37% off; 6 of 6 go the right way. This met our marks.", "The steepest slope of a uniform reversal's energy against its polarisation, in stress-free cells, against alloy films' coercive fields: 4.0 times as large on 9 values (mark 50%). This missed our marks. In clamped AlScN it's 6 times. Films switch by nuclei and moving walls.", "That slope's relative changes, against those of coercive fields: the changes are 39% off; 12 of 14 go the right way. This met our marks.", "Barriers have no measured values. Other dopants weren't checked, nor the effects of vacancies.", "VASP's r²SCAN+rVV10 differs by 1% on 6 barriers (of 228 meV per formula unit on average).", "In undoped crystals, on 24 barriers (of 409 meV per formula unit on average), the differences from the RPA are 3% for r²SCAN+rVV10, 4% for r²SCAN, 8% for PBEsol, 4% for LDA and 2% for HSE06.", "The free path is searched twice, the second time harder, and the lower sound one is kept. ", "Our DFT code warns that the Berry phases' mesh is coarse, but 2×2×4 k-points changed 7 polarisations by 0.2% at most.", "Another quasi-random arrangement of the dopants changed 12 uniform barriers by 4% on average, and 19 meV per formula unit at most."], "starting_state": {"r²SCAN+rVV10": {"a_A": 3.138, "c_A": 5.036, "c_over_a": 1.605, "mean_u": 0.3812, "least_and_most_buckling_of_a_column_A": [0.49, 0.65], "volume_per_cation_site_A3": 21.48, "by_element": {"Al": {"coordination": 4.0, "bond_A": 1.895, "bader_charge_e": 2.5}, "In": {"coordination": 4.0, "bond_A": 2.106, "bader_charge_e": 1.55}, "N": {"coordination": 3.9, "bond_A": 1.903, "bader_charge_e": -2.42}}, "mean_stress_in_the_plane_GPa": -0.1}, "gap_eV": {"r²SCAN+rVV10": 4.01, "HSE06": 4.79}}, "uniform_reversal": {"by the layered hexagonal structure": {"motion": "Each buckled layer flattens, and buckles the other way.", "barrier_meV_per_formula_unit": {"r²SCAN+rVV10": 473.1, "r²SCAN": 476.6, "PBEsol": 436.6, "LDA": 449.1, "HSE06": 468.6}, "polarisation_uC_per_cm2": {"r²SCAN+rVV10": 132.5, "r²SCAN": 132.2, "PBEsol": 131.7, "LDA": 133.9}, "steepest_slope_as_a_field_there_and_back_MV_per_cm": {"r²SCAN+rVV10": [39.3, 39.1], "r²SCAN": [38.8, 38.8], "PBEsol": [36.2, 36.2], "LDA": [38.2, 38.1]}, "reversed_state's_energy_meV_per_formula_unit": {"r²SCAN+rVV10": 0.1, "r²SCAN": 0.1, "PBEsol": 0.0, "LDA": 0.0}, "r²SCAN+rVV10": {"anions'_mean_travel_against_the_cations_A": 1.196, "effective_charge_of_an_anion_over_that_travel_e": -2.97, "images": {"charge_switched_uC_per_cm2": [0.0, 8.2, 21.1, 40.3, 67.6, 99.6, 132.5, 165.6, 197.4, 224.4, 244.0, 257.0, 265.1], "energy_meV_per_formula_unit": [0.0, 24.6, 89.7, 189.8, 320.1, 431.7, 473.5, 431.2, 320.3, 191.1, 89.9, 24.2, 0.1], "largest_force_left_eV_per_A": 0.05}}, "top": {"r²SCAN+rVV10": {"a_A": 3.138, "c_A": 4.523, "c_over_a": 1.441, "mean_u": 0.5, "least_and_most_buckling_of_a_column_A": [0.0, 0.0], "volume_per_cation_site_A3": 19.29, "by_element": {"Al": {"coordination": 3.4, "bond_A": 1.818, "bader_charge_e": 2.52}, "In": {"coordination": 3.9, "bond_A": 2.044, "bader_charge_e": 1.64}, "N": {"coordination": 3.3, "bond_A": 1.825, "bader_charge_e": -2.45}}, "mean_stress_in_the_plane_GPa": -32.6}, "gap_eV": {"r²SCAN+rVV10": 3.49, "HSE06": 4.23}}}}, "lowest_free_path_found": {"search": "PET-MAD relaxed 10 paths, towards 1 reversed state. The one that was kept, by its r²SCAN+rVV10 top, began as the route by the layered hexagonal structure, taken by single columns. It has 20 high summits in PET-MAD, of which r²SCAN+rVV10 refined 1.", "barrier_meV_per_formula_unit": {"r²SCAN+rVV10": 93.5, "r²SCAN": 89.3, "PBEsol": 91.6, "LDA": 95.6, "HSE06": 89.6}, "r²SCAN+rVV10": {"barrier_eV_per_cell": 4.49, "barrier_over_the_lowest_uniform_one": 0.2, "columns_at_the_top": {"under a fifth of the way": 7, "on their way": 1, "over four fifths of the way": 16}}, "top": {"r²SCAN+rVV10": {"a_A": 3.138, "c_A": 5.121, "c_over_a": 1.632, "mean_u": 0.5438, "least_and_most_buckling_of_a_column_A": [-0.68, 0.66], "volume_per_cation_site_A3": 21.84, "by_element": {"Al": {"coordination": 3.9, "bond_A": 1.886, "bader_charge_e": 2.5}, "In": {"coordination": 4.0, "bond_A": 2.102, "bader_charge_e": 1.57}, "N": {"coordination": 3.8, "bond_A": 1.894, "bader_charge_e": -2.42}}, "mean_stress_in_the_plane_GPa": -1.6}, "gap_eV": {"r²SCAN+rVV10": 3.74, "HSE06": 4.49}}}, "changes": {"from": "AlN with In on 8.33% of the cation sites, stress-free", "the barrier to uniform reversal by the layered hexagonal structure, in meV per formula unit": {"r²SCAN+rVV10": 206.7, "r²SCAN": 200.5, "PBEsol": 202.9, "LDA": 213.3, "HSE06": 202.9, "methods_agree_on_the_sign": "yes"}, "the barrier on the lowest free path found, in meV per formula unit": {"r²SCAN+rVV10": 0.7, "r²SCAN": 0.6, "PBEsol": 0.8, "LDA": 0.9, "HSE06": 0.7, "methods_agree_on_the_sign": "too close to tell"}, "the polarisation that reverses by the layered hexagonal structure, in μC/cm²": {"r²SCAN+rVV10": 0.0, "r²SCAN": -0.1, "PBEsol": 0.0, "LDA": 0.0, "methods_agree_on_the_sign": "too close to tell"}}, "r²SCAN+rVV10_structure_at_the_top_by_the_layered_hexagonal_structure": {"cell_A": [[9.415, 0.0, 0.0], [0.0, 10.871, 0.0], [0.0, 0.0, 9.045]], "fractional_positions": {"Al": "0.9992 0.0013 0.9711; 0.1652 0.2505 0.9725; 0.0014 0.1671 0.2157; 0.1639 0.4171 0.2117; 0.9947 0.0019 0.4697; 0.1616 0.2497 0.4676; 0.0001 0.1674 0.7246; 0.1607 0.4151 0.7284; 0.9984 0.4999 0.9686; 0.1638 0.7501 0.9693; 0.0028 0.6653 0.2165; 0.1634 0.9151 0.2122; 0.9942 0.5001 0.4724; 0.1603 0.7494 0.4721; 0.9999 0.6652 0.7251; 0.1621 0.9165 0.7286; 0.3316 0.9995 0.9706; 0.5013 0.2468 0.9773; 0.3306 0.1678 0.2098; 0.4998 0.4123 0.2146; 0.5055 0.2456 0.4608; 0.3293 0.1640 0.7302; 0.3318 0.5009 0.9720; 0.4998 0.7517 0.9634; 0.3294 0.6689 0.2094; 0.4997 0.9214 0.2114; 0.5036 0.7516 0.4792; 0.3299 0.6733 0.7318; 0.5019 0.9185 0.7299; 0.6689 0.9998 0.9686; 0.8340 0.2491 0.9724; 0.6691 0.1649 0.2151; 0.8375 0.4123 0.2158; 0.6730 0.0007 0.4725; 0.8343 0.2491 0.4675; 0.6713 0.1624 0.7246; 0.8373 0.4138 0.7244; 0.6692 0.4990 0.9697; 0.8353 0.7514 0.9642; 0.8360 0.9209 0.2175; 0.6747 0.4994 0.4702; 0.8365 0.7519 0.4787; 0.6695 0.6702 0.7233; 0.8361 0.9180 0.7240", "In": "0.3320 0.9993 0.4701; 0.5001 0.4126 0.7201; 0.3315 0.5022 0.4689; 0.6672 0.6690 0.2206", "N": "0.0008 0.0030 0.2154; 0.1654 0.2511 0.2138; 0.9992 0.1656 0.4710; 0.1488 0.4105 0.4672; 0.9999 0.0025 0.7254; 0.1662 0.2500 0.7262; 0.9997 0.1672 0.9693; 0.1647 0.4166 0.9732; 0.9985 0.5009 0.2156; 0.1648 0.7492 0.2141; 0.9987 0.6636 0.4749; 0.1475 0.9102 0.4683; 0.9988 0.4997 0.7253; 0.1626 0.7520 0.7274; 0.9986 0.6655 0.9668; 0.1642 0.9164 0.9725; 0.3306 0.0010 0.2082; 0.5003 0.2449 0.2139; 0.3322 0.1838 0.4676; 0.5171 0.4094 0.4564; 0.3302 0.9973 0.7326; 0.5010 0.2293 0.7238; 0.3317 0.1672 0.9724; 0.4999 0.4152 0.9784; 0.3329 0.5011 0.2083; 0.4840 0.7598 0.2150; 0.3327 0.6859 0.4737; 0.5179 0.9125 0.4751; 0.3167 0.5085 0.7329; 0.5001 0.7510 0.7277; 0.3325 0.6688 0.9678; 0.5010 0.9188 0.9661; 0.6679 0.9991 0.2149; 0.8354 0.2474 0.2197; 0.6703 0.1644 0.4659; 0.8348 0.4137 0.4702; 0.6700 0.9983 0.7263; 0.8334 0.2488 0.7202; 0.6692 0.1660 0.9738; 0.8348 0.4140 0.9700; 0.6695 0.4853 0.2142; 0.8510 0.7594 0.2228; 0.6686 0.6659 0.4824; 0.8341 0.9170 0.4730; 0.6828 0.5066 0.7253; 0.8365 0.7527 0.7199; 0.6679 0.6678 0.9611; 0.8345 0.9167 0.9686"}}, "run_times": ["one route's r²SCAN+rVV10 relaxations and elastic bands in our DFT code, with starts and steps from PET-MAD (96 atoms): 1,251 s on 8 vCPUs (Intel Xeon).", "a search for paths with PET-MAD, and its r²SCAN+rVV10 saddles in our DFT code, 2 runs (96 atoms): 4,177 to 7,524 s each on 8 vCPUs (AMD EPYC).", "r²SCAN+rVV10 single points in our DFT code, with a search for lower electronic states and Bader charges (96 atoms): 303 s on 8 vCPUs (Intel Xeon).", "the phases, bands and saddle relaxed again in r²SCAN, in our DFT code, with steps from PET-MAD (96 atoms): 723 s on 8 vCPUs (Intel Xeon).", "r²SCAN single points in our DFT code, with a search for lower electronic states (96 atoms): 106 s on 8 vCPUs (Intel Xeon).", "the phases, bands and saddle relaxed again in PBEsol, in our DFT code, with steps from PET-MAD (96 atoms): 444 s on 8 vCPUs (Intel Xeon).", "PBEsol single points in our DFT code, with a search for lower electronic states (96 atoms): 44 s on 8 vCPUs (Intel Xeon).", "the phases, bands and saddle relaxed again in LDA, in our DFT code, with steps from PET-MAD (96 atoms): 607 s on 8 vCPUs (Intel Xeon).", "LDA single points in our DFT code, with a search for lower electronic states (96 atoms): 43 s on 8 vCPUs (Intel Xeon).", "HSE06 single points in our DFT code, with a search for lower electronic states (96 atoms): 321 s on 16 vCPUs (AMD EPYC).", "r²SCAN+rVV10 single points in our DFT code, with a search for lower electronic states and Berry phases (96 atoms): 268 s on 8 vCPUs (Intel Xeon).", "r²SCAN single points in our DFT code, with a search for lower electronic states and Berry phases (96 atoms): 185 s on 8 vCPUs (Intel Xeon).", "PBEsol single points in our DFT code, with a search for lower electronic states and Berry phases (96 atoms): 99 s on 8 vCPUs (Intel Xeon).", "LDA single points in our DFT code, with a search for lower electronic states and Berry phases (96 atoms): 104 s on 8 vCPUs (AMD EPYC)."]}